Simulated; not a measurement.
{"formula": "Zr3RuN", "space_group": "Cmcm", "property": "plasma frequency and Fermi velocity", "method": {"name": "r²SCAN", "program": "The DFT code and BoltzTraP2 26.3.1", "known_error": "In our tests on 28 metals, its plasma frequencies missed the measured ones by 13% in the median and were mostly too high, most of all in the magnets Fe and FeSn, at 1.7 and 2.6 times the measured."}, "notes": ["BoltzTraP2 interpolated the bands from 551 irreducible k-points. The sums over the Fermi surface are at 300 K, without spin–orbit coupling. The plasma frequency is Drude's, unscreened. All electrons are taken to have one mean free path λ, which isn't calculated. Correlations that make electrons heavier are left out."], "structure": {"cell": {"a": 3.296, "b": 11.6, "c": 8.784}, "sites": [["Zr", "4c", 0, 0.0572, 0.25], ["Zr", "8f", 0, 0.3691, 0.0587], ["Ru", "4c", 0, 0.744, 0.25], ["N", "4a", 0, 0, 0]], "relaxed_in": "r²SCAN", "starting_structure": "a calculated one from the Alexandria database"}, "values": {"plasma_frequency_eV": 2.63, "rms_fermi_velocity_1e5_m_per_s": 2.26, "resistivity_times_mean_free_path_1e-16_ohm_m2": 18.1, "lowest_plasma_frequency_eV": 1.73, "highest_plasma_frequency_eV": 3.44, "resistivity_times_mean_free_path_along_best_axis_1e-16_ohm_m2": 11.5, "resistivity_times_mean_free_path_along_worst_axis_1e-16_ohm_m2": 35.8}, "ground_state": {"method": "r²SCAN", "program": "dft", "energy_above_hull_meV_per_atom": 57, "magnetic_order": "none"}, "notes_on_the_results": {"notes": ["The plasma frequency is 3.44 eV along a, 2.42 along c and 1.73 along b, with a root mean square of 2.63. On their own k-mesh, these sums have 0.87 states per eV and atom at the Fermi level.", "The resistivity times λ is 11.5 × 10⁻¹⁶ Ω m² along a, 19.6 along c and 35.8 along b, with a harmonic mean of 18.1."]}, "run_times": {"this_property": ["r²SCAN single point with band energies, 5 runs (10 atoms, 288 k-points): from 7 s (bands at 88 k-points) to 17 s (bands at 320 k-points) on 16 vCPUs (AMD EPYC), summing to 66 s.", "BoltzTraP2, band interpolation and Boltzmann transport, 3 runs (10 atoms, 7 bands): from 3 s (88 irreducible k-points) to 5 s (551 irreducible k-points) on 4 vCPUs, summing to 11 s.", "Together these used 18 vCPU-minutes."]}}